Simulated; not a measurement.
{"formula": "Dy3Tl5", "space_group": "Cmcm", "property": "Bader charges", "method": {"name": "r²SCAN, with Bader's analysis of the density", "program": "our DFT code", "known_error": "In our tests on ten compounds of lanthanides with 4f in the core, our DFT code's charge on the lanthanide was 0.03 to 0.08 e higher than VASP's, and no other element's differed by more."}, "notes": ["Sites are numbered by element in the order of the structure's list, and are given only where an element's atoms differ by 0.05 e or more.", "A Bader charge is not an oxidation state: in a salt it's usually smaller, and in an alloy it also counts how the atoms share the space.", "Our own script averages the atoms' charges, and gives any maximum of the density on a bond between two like atoms of a non-metal or metalloid to those atoms.", "Electrons between the atoms, as in an electride, count as an atom's unless the density has a maximum there.", "The values leave out spin–orbit coupling.", "The remaining notes are on the crystal's structure and ground state.", "Dy is calculated as trivalent, with its 4f electrons held in the core, so their moment and levels are left out. Its PAW file is pslibrary's, regenerated with an added f projector that was set by agreement with VASP.", "The ground state's values with spin–orbit coupling are our DFT code's without it, plus the changes that VASP finds in r²SCAN, since our DFT code can't add it with our PAW files that hold 4f electrons in the core."], "values": {"mean_charges_e": {"Dy": 1.47, "Tl": -0.88}, "charges_of_unlike_sites_e": {"Tl1": -0.63, "Tl2": -0.94, "Tl3": -0.95}, "mean_basin_volumes_Å3": {"Dy": 19.4, "Tl": 30.6}}, "structure": {"cell": {"a": 9.99, "b": 8.086, "c": 10.445}, "sites": [["Dy", "4c", 0, 0.1166, 0.25], ["Dy", "8e", 0.2951, 0, 0], ["Tl", "4c", 0, 0.5042, 0.25], ["Tl", "8f", 0, 0.1963, 0.5381], ["Tl", "8g", 0.2206, 0.7926, 0.25]], "relaxed_in": "r²SCAN", "starting_structure": "a calculated one from the Materials Project"}, "ground_state": {"method": "r²SCAN", "program": "our DFT code", "energy_above_hull_meV_per_atom": 0, "magnetic_order_without_4f_moments": "none"}, "run_times": {"this_property": ["Our DFT code, r²SCAN single point with Bader charges (16 atoms, 216 k-points): 19 s on 16 vCPUs (AMD EPYC)."]}}